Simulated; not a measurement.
{"formula": "Cr2S3", "space_group": "R-3m", "property": "effective masses", "method": {"name": "r²SCAN+rVV10 without spin–orbit coupling or phonons, as the bare bands' conductivity masses, averaged over each edge's carriers at 300 K", "program": "The DFT code and BoltzTraP2 26.3.1"}, "notes": ["A carrier's mass is the harmonic mean over directions.", "The distance to the next band is the least at one k-point, among the states within 0.1 eV of the edge.", "The moments are held in their order, which a real crystal may have lost at 300 K. Another order, even of nearly the same energy, can halve or double a heavy mass.", "Values are capped at 50 mₑ. A heavier mass is only rough, and the interpolation's noise can make it far too light.", "The remaining notes are on the crystal's structure and ground state.", "Without a U, the gap in r²SCAN+rVV10 of a compound with moments on an open d shell can be several times too narrow.", "r²SCAN+rVV10 can choose the wrong magnetic order, or give one to a crystal that really has none."], "caution": "Some of these results are doubtful; see the notes after them.", "values": {"electron_mass_mₑ": 3.6, "electron_masses_by_direction_mₑ": {"in the ab plane": 2.5, "along c": "over 50"}, "electron_density_of_states_mass_mₑ": 6.2, "effective_density_of_conduction_states_at_300_K_per_cm3": 3.9e+20, "distance_to_the_next_conduction_band_of_its_spin_eV": 0.0, "hole_mass_mₑ": 1.9, "hole_masses_by_direction_mₑ": {"in the ab plane": 1.9, "along c": 2.0}, "hole_density_of_states_mass_mₑ": 5.3, "effective_density_of_valence_states_at_300_K_per_cm3": 3.1e+20, "distance_to_the_next_valence_band_of_its_spin_eV": 0.04}, "structure": {"cell": {"a": 3.425, "c": 27.73}, "sites": [["Cr", "6c", 0, 0, 0.2767], ["S", "3a", 0, 0, 0], ["S", "6c", 0, 0, 0.4344]], "relaxed_in": "r²SCAN+rVV10", "starting_structure": "a calculated one from the Open Quantum Materials Database"}, "ground_state": {"method": "r²SCAN+rVV10", "program": "dft", "energy_above_hull_meV_per_atom": 105, "magnetic_order": "antiferromagnetic"}, "notes_on_the_results": {"notes": ["Electrons: 2.47 mₑ in the ab plane and 53 along c, with a harmonic mean of 3.61. Their density-of-states mass, with all bands and valleys, is 6.18 mₑ. At the edge's own wavevector, the next band of its spin lies 0.24 eV higher. Among the states within 0.1 eV of the edge, that vertical distance falls to zero.", "The gap of these bands, 1.14 eV, is well under HSE06's, 2.12, but HSE06 can overstate the gaps of such compounds, so either may be the nearer.", "The magnetic cell is twice as large as the crystal's primitive cell. That folds the bands, so the next band can be the same one, brought from another wavevector.", "The remaining notes are on the crystal's structure and ground state.", "The crystal lies 105 meV per atom above another structure of this formula, a measured one (COD 9007441) in space group R-3."], "on_the_method": {"known_error": "We have no test on magnets or on bands as narrow as its electrons', whose masses depend strongly on the functional, and whose real carriers often hop as small polarons."}}, "run_times": {"this_property": ["r²SCAN+rVV10 single point with band energies, 7 runs (10 atoms, 256 k-points, spin-polarised): from 4 s (bands at 40 k-points) to 37 s (bands at 320 k-points) on 16 vCPUs, summing to 1.9 min.", "BoltzTraP2, band interpolation and Boltzmann transport (10 atoms, 18 bands, 535 irreducible k-points): 51 s on 4 vCPUs (AMD EPYC).", "Together these used 33 vCPU-minutes."]}}